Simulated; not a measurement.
{"formula": "BaMnTcO6", "space_group": "P312", "property": "band gap", "method": {"name": "HSE06, without phonons or spin–orbit coupling", "program": "dft", "known_error": "In our tests on 44 magnetic insulators of 3d metals, HSE06 missed the measured gap, mostly an edge of absorption, by 0.7 eV on average, and was usually too wide."}, "notes": ["Whether the gap is direct is judged in the zone of the magnetic cell, which is twice as large as the crystal's primitive cell and folds its bands.", "An atomic sphere holds only a third to three quarters of a 4d or 5d ion's spin.", "The remaining notes are on the crystal's structure and ground state.", "r²SCAN+U can choose the wrong magnetic order, or give one to a crystal that really has none."], "caution": "Some of these results are doubtful; see the notes after them.", "structure": {"cell": {"a": 5.116, "c": 5.662}, "sites": [["Ba", "1a", 0, 0, 0], ["Mn", "1d", "1/3", "2/3", 0.5], ["Tc", "1f", "2/3", "1/3", 0.5], ["O", "6l", 0.4003, -0.0016, 0.6914]], "relaxed_in": "r²SCAN+U (U = 1.7 eV on Mn)", "starting_structure": "a calculated one from the Alexandria database"}, "values": {"band_gap_eV": 1.98, "gap_type": "direct", "least_direct_gap_eV": 1.98, "sizes_of_the_largest_moments_within_atomic_spheres_μB": {"Mn": 2.63, "Tc": 0.62}}, "ground_state": {"method": "r²SCAN+U", "program": "dft", "energy_above_hull_meV_per_atom": 68, "band_gap_eV": 0.83, "magnetic_order": "antiferromagnetic", "kind_of_order_is_decided_in_this_method": false}, "notes_on_the_results": {"notes": ["HSE06 can hold up moments and open a false gap in a compound of a 4d or 5d metal that is really a metal, as many ruthenates and molybdates are.", "The remaining notes are on the crystal's structure and ground state.", "The magnetic order is undecided, since the lowest states are too close to rank with confidence.", "The gap depends on the order: in r²SCAN+U and on the same k-points, another state, with a net moment of 4.0 μB per formula unit, has a gap that is 0.14 eV narrower."]}, "run_times": {"this_property": ["HSE06 single point with band energies (18 atoms, 32 k-points, bands at 3 k-points, spin-polarised): 2.8 min on 16 vCPUs (Intel Xeon)."]}}